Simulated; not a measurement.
{"formula": "Pd7Se2", "space_group": "P2_1/c", "property": "surface energy and work function", "of": {"face": "(0 0 1)", "terminations": ["Pd, with Pd at 0.70 Å and Se at 1.15 Å beneath it as cut", "Pd, with Se at 0.45 Å beneath it as cut"]}, "method": {"name": "r²SCAN on a slab", "program": "dft"}, "notes": ["The cut breaks 33.3 Pd–Pd (2.75 to 3.09 Å) and 16.6 Pd–Se (2.45 to 2.89 Å) bonds per nm², for the two new faces together.", "The slab's two sides differ, so its energy and stress are their means, and any pair of numbers is in the order of the terminations.", "The slab is bare and stoichiometric. A learned potential (PET-OMat) chose its cut and starting positions, from which r²SCAN relaxed it, with its middle held."], "caution": "Some of these results are doubtful; see the notes after them.", "structure": {"cell": {"a": 5.596, "b": 5.372, "c": 9.485, "beta": 93.62}, "sites": [["Pd", "2a", 0, 0, 0], ["Pd", "4e", 0.0708, 0.1547, 0.2926], ["Pd", "4e", 0.2955, 0.0816, 0.5738], ["Pd", "4e", 0.4696, 0.5985, 0.6498], ["Se", "4e", 0.2733, 0.7281, 0.8787]], "relaxed_in": "r²SCAN", "starting_structure": "a measured one from the Crystallography Open Database", "slab": {"atoms": 36, "thickness_A": 18.9, "surface_cell": {"a": 5.37, "b": 5.6, "gamma": 90.0}}}, "values": {"mean_surface_energy_J_per_m2": null, "work_function_eV": null}, "ground_state": {"method": "r²SCAN", "program": "dft", "energy_above_hull_meV_per_atom": 17, "magnetic_order": "none"}, "notes_on_the_results": {"notes": ["More than 3.5 Å below the face, neighbouring atoms move 0.6 Å against each other as the slab relaxes, so it may no longer be a piece of this crystal. So its figures are unreliable, and none is given as a value."], "on_the_method": {"known_error": "None applies, since it gives no value."}}, "run_times": {"this_property": ["The learned potential PET-OMat, first guess at the structure, which DFT may not use (18 atoms): 9 s on 4 vCPUs (Intel Xeon).", "The learned potential PET-OMat, screening and relaxations of candidate slabs, 3 runs (at most 112 atoms): from 76 s (1 face) to 6.3 min (15 faces) on 16 vCPUs (AMD EPYC), summing to 9.2 min.", "r²SCAN relaxation in a fixed cell, 6 runs (cell with vacuum): from 61 s (36 atoms, 28 k-points, 6 steps) to 7.2 min (72 atoms, 28 k-points, 7 steps) on 16 vCPUs, summing to 18 min.", "r²SCAN single point, 8 runs: from 55 s (18 atoms, 792 k-points) to 5.7 min (72 atoms, 60 k-points, cell with vacuum) on 16 vCPUs, summing to 20 min.", "r²SCAN single point, 2 runs (18 atoms): 4 s (770 k-points) and 5 s (990 k-points) on one H100 GPU.", "Together these used 13 vCPU-hours and 9 s of an H100.", "These runs were for 6 cuts of its faces together."]}}